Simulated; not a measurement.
{"formula": "Pd(SeO3)2", "space_group": "P2_1/c", "property": "large polarons", "method": {"name": "r²SCAN, by Fröhlich's model and Feynman's solution of it, from the band masses, the Born charges and the vibrations at Γ", "program": "dft", "known_error": "In our tests on six simple semiconductors and halides, the electrons' coupling lay within 20% of the value that follows from measurements in five (listed by Devreese, arXiv:cond-mat/0004497) and was half of it in CuCl (whose measured phonon we took from memory), and holes, edges of d or f bands and compounds of Pb, Bi or Po weren't tested."}, "notes": ["Spin–orbit coupling is left out. Where an edge is made of the levels of Se, other than s levels, it can change that carrier's mass severalfold, and the other values change with the mass.", "Masses are in electron masses, at the polar phonons' energy from each band edge, and α is the Fröhlich coupling. The model leaves out short-range forces, which can trap a carrier whatever its α.", "Here k is in the reciprocal vectors of the cell that is given.", "The remaining notes are on the crystal's structure and ground state.", "In our tests on compounds of Rh, Ir, Pd, Pt or Au with oxygen or a halogen, the gap in r²SCAN was typically 30 to 50% narrower than HSE06's, which may itself be too wide."], "caution": "Some of these results are doubtful; see the notes after them.", "values": {"electron_frohlich_coupling": null, "electron_polaron_binding_meV": null, "electron_polaron_mass_m_e": null, "hole_frohlich_coupling": 1.84, "hole_polaron_binding_meV": 132, "hole_polaron_mass_m_e": 4.3, "mean_longitudinal_polar_phonon_meV": 70}, "structure": {"cell": {"a": 5.167, "b": 6.817, "c": 8.926, "beta": 124.27}, "sites": [["Pd", "2a", 0, 0, 0], ["Se", "4e", 0.3226, 0.1797, 0.8078], ["O", "4e", 0.1991, 0.0801, 0.2573], ["O", "4e", 0.2847, 0.7319, 0.5816], ["O", "4e", 0.3181, 0.166, 1.0007]], "relaxed_in": "r²SCAN", "starting_structure": "a guess, made by putting other elements into another crystal's structure, and relaxing or resizing it with learned potentials"}, "ground_state": {"method": "r²SCAN", "program": "dft", "energy_above_hull_meV_per_atom": 0, "magnetic_order": "none"}, "notes_on_the_results": {"notes": ["ε∞ is 5.50 and ε₀ is 9.01, and 1/ε∞ − 1/ε₀, as a mean over directions, is 0.0709. The longitudinal polar modes that screen most lie between 30 and 93 meV. One mean stands for them only roughly.", "Electrons, at Γ: the conductivity mass is 1.4, and α uses ⟨√m⟩² = 1.4. Summed over the polar modes, α is 1.20, and with a mean phonon of 70 meV the length √(ħ/2mω) is 6.2 Å. The polaron is bound by 85.9 meV, and its mass is 1.7. None of these numbers for the electrons counts as a value, since in r²SCAN another valley at the zone-boundary point k = (0.5, 0.5, −0.5), or a flat stretch of the band, lies within 0.05 eV of their edge, and the model leaves that out.", "Holes, at the zone-boundary point k = (0.5, 0, 0): the conductivity mass is 2.9, and α uses ⟨√m⟩² = 3.2. Summed over the polar modes, α is 1.84, and with a mean phonon of 70 meV the length √(ħ/2mω) is 4.1 Å. The polaron is bound by 132 meV, and its mass is 4.3. By direction and band, the masses run from about 1.6 to 5.8 or more, so one mass stands for them only roughly. So heavy a carrier, with so short a length, may really be a small polaron, which this model doesn't describe. Another valley at a point near k = (0, 0.2, 0), 0.12 eV further from the gap, is left out."]}, "run_times": {"this_property": ["r²SCAN DFPT Γ-point phonons, permittivity and Born charges with their ground state (18 atoms, 60 k-points, further k-points of its own for the field's response): 73 s on 16 vCPUs (Intel Xeon).", "r²SCAN single point with band energies, 2 runs (18 atoms, 36 k-points, bands at 105 k-points): 12 to 18 s each on 16 vCPUs (Intel Xeon).", "r²SCAN single point with band energies, 5 runs (18 atoms, 36 k-points): from 8 s (bands at 9 k-points) to 21 s (bands at 5 k-points) on 4 vCPUs, summing to 60 s.", "Together these used 31 vCPU-minutes."]}}